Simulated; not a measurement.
{"formula": "Fr5PuO6", "space_group": "C2/m", "property": "relaxed structure and formation energy", "method": {"name": "r²SCAN+rVV10", "program": "dft", "known_error": "On compounds of Pa to Cm in our tests, with or without rVV10, it missed over 50 measured formation enthalpies by 0.07 to 0.08 eV per atom and 147 volumes by 2.2% on average."}, "notes": ["DFT took every step of the relaxation. No distortion of lower symmetry was looked for, except any that an order of spins or orbitals brings, so the crystal may be unstable against one.", "The values with spin–orbit coupling rest on a further run, with no atom moved and the spins started along c. All the others leave it out. With Pa to Cm we haven't tested the coupling's effect on the formation energy against measurement, and it can differ much between functionals and between programs.", "The hull is built from a list of measured and predicted phases of these elements, in the same method. Most of those were relaxed by a learned potential and then loosely by DFT, which in a few left the potential's cell as it was.", "The density takes Pu's mass number as 244.", "A label such as Fr1 counts that element's sites, in the structure's order.", "Our list of phases has no other structure of this formula, so none was compared.", "Nearly all the compounds of Fr from which the hull is built are copies of like elements' compounds, so a missing competing phase is likelier than usual.", "A partly filled 5f shell has several states in r²SCAN, and a calculation can end in one that is up to 0.1 eV per atom above the lowest, with another gap and another ranking of the magnetic orders.", "The moments on plutonium are the spins alone, without the orbital moment, which opposes the spin and is usually as large or larger. The real moments on plutonium, and their order, may be quite different, or they may vanish.", "Francium and plutonium have no stable isotopes, so this crystal is radioactive.", "With spin–orbit coupling a gap in r²SCAN+rVV10 is usually too narrow, so it needn't be nearer the real one than the gap without.", "r²SCAN+rVV10 can choose the wrong magnetic order, or give one to a crystal that really has none."], "caution": "Some of these results are doubtful; see the notes after them.", "values": {"formation_energy_eV_per_atom": -2.043, "energy_above_hull_meV_per_atom": 0, "band_gap_eV": 2.26, "gap_is_direct": false, "least_direct_gap_eV": 2.32, "density_g_per_cm3": 8.28, "volume_Å3_per_atom": 24.31, "magnetic_order": "ferromagnetic", "kind_of_order_is_decided_in_this_method": false, "net_moment_μB_per_formula_unit": 1.0, "formation_energy_with_spin_orbit_eV_per_atom": -2.102, "band_gap_with_spin_orbit_eV": 1.71, "dimensions_of_bonding": 3, "is_polar": false, "nearest_neighbours_Å": {"Pu–O": 2.01, "Fr–O": 2.94}, "neighbours": {"Fr1": "6 O (4 at 3.00 and 2 at 3.72 Å)", "Fr2": "6 O (2 at 2.94, 2 at 2.97 and 2 at 3.80 Å) [4 more O at 4.48 to 4.54 Å]", "Fr3": "6 O (2 at 3.06, 2 at 3.09 and 2 at 3.11 Å)", "Pu": "6 O (4 at 2.01 and 2 at 2.04 Å) [PuO₆ octahedron]", "O1": "1 Pu at 2.04 Å and 5 Fr (2 at 2.94, 2 at 3.11 and 1 at 3.72 Å)", "O2": "1 Pu at 2.01 Å and 5 Fr (4 at 2.97 to 3.09 and 1 at 3.80 Å)"}, "lowest_mixture_of_other_formulas": [{"formula": "Fr4PuO5", "space_group": "I4", "share_of_atoms": 0.833, "formation_energy_eV_per_atom": -2.108, "structure_is_by_analogy": true}, {"formula": "Fr2O2", "space_group": "Immm", "share_of_atoms": 0.167, "formation_energy_eV_per_atom": -1.128, "structure_is_by_analogy": true}], "energy_above_that_mixture_meV_per_atom": -98}, "structure": {"cell": {"a": 7.184, "b": 12.442, "c": 6.922, "beta": 109.46}, "sites": [["Fr", "2a", 0, 0, 0], ["Fr", "4g", 0, 0.3332, 0], ["Fr", "4h", 0, 0.1666, 0.5], ["Pu", "2d", 0, 0.5, 0.5], ["O", "4i", 0.3334, 0, 0.6886], ["O", "8j", 0.1736, 0.3865, 0.6772]], "relaxed_in": "r²SCAN+rVV10", "before_relaxation": {"source": "a guess, made by putting other elements into another crystal's structure, with its cell estimated from like compounds, by learned potentials and a fit to DFT's volumes", "space_group": "C2/m", "cell": {"a": 7.275, "b": 12.661, "c": 7.053, "beta": 109.86}, "sites": [["Fr", "2a", 0, 0, 0], ["Fr", "4g", 0, 0.336, 0], ["Fr", "4h", 0, 0.167, 0.5], ["Pu", "2d", 0, 0.5, 0.5], ["O", "4i", 0.3288, 0, 0.6855], ["O", "8j", 0.176, 0.3851, 0.6812]]}}, "notes_on_the_results": {"notes": ["The lowest orders that were compared lie within 1 meV per magnetic atom of each other, so in this method the crystal would order only below about 10 K, if at all, unless other pairs of spins couple more strongly.", "The formation energy is relative to bcc Fr (a calculated form, as the solid has never been made), distorted δ-Pu (not its usual form, antiferromagnetic in r²SCAN+rVV10, unlike the real metal) and O₂ molecules.", "The relaxed crystal is itself among the listed phases, one built by analogy with a form of Cs₅PuO₆.", "The magnetic order is undecided, since the lowest states are too close to rank with confidence.", "The band gap runs from the top of the valence bands at the zone-boundary point k = (0.5, 0.5, −0.5) in the minority spin to the bottom of the conduction bands at the zone-boundary point k = (0, 0, 0.5) in the other. The least direct gap within one spin lies at the zone-boundary point k = (0.5, 0.5, −0.5). r²SCAN puts the filled 5f levels of plutonium too high and the empty ones too low, so the real gap may be much wider than r²SCAN's, as it was by 1.5 to 2 eV in our tests of three dioxides. Here k is in the reciprocal axes of the conventional cell."]}, "run_times": {"relaxation_and_ground_state": ["r²SCAN+rVV10 single point, 5 runs (12 atoms): from 28 s (36 k-points, light settings) to 3.1 min (36 k-points, spin-polarised) on 4 vCPUs (Intel Xeon), summing to 6.1 min.", "r²SCAN+rVV10 single point, 14 runs (spin-polarised): from 30 s (24 atoms, 18 k-points, light settings) to 2.9 min (24 atoms, 80 k-points) on 16 vCPUs, summing to 16 min.", "r²SCAN+rVV10 relaxation (12 atoms, 36 k-points, spin-polarised, 6 steps): 2.0 min on 16 vCPUs (Intel Xeon).", "r²SCAN+rVV10 single point with band energies, 4 runs (12 atoms, spin-polarised): from 27 s (3×3×3 k-mesh, bands at 12 k-points) to 1.8 min (160 k-points, bands at 85 k-points) on 16 vCPUs (Intel Xeon), summing to 4.6 min.", "r²SCAN+rVV10+SOC single point with band energies, 2 runs (12 atoms, 3×3×3 k-mesh): 2.9 min (bands at 12 k-points) and 8.3 min (with a search for the band edges over many further k-points) on 16 vCPUs (Intel Xeon).", "Together these used 9.5 vCPU-hours."]}}